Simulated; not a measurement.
{"formula": "Tm3Ir", "space_group": "Pnma", "property": "surface energy and work function", "of": {"face": "(0 0 1)", "termination": "Ir, with Tm at 0.55 Å beneath it as cut"}, "method": {"name": "r²SCAN on a slab", "program": "our DFT code", "known_error": "In our r²SCAN tests, work functions were 0.2 eV too low on average and up to 0.7 (37 faces of 16 crystals), and five elements' mean surface energies within 21% of measurement; compounds' are untested."}, "notes": ["The surface stress is rough: in our test on one face of a metal, it went from 0.8 to 1.9 N/m with the mesh and the thickness.", "The cut breaks 22.1 Tm–Tm (3.43 to 3.60 Å) and 12.6 Tm–Ir (2.70 to 3.12 Å) bonds per nm², for the two new faces together.", "The slab is bare and stoichiometric. A learned potential (PET-OMat) chose its cut and starting positions, from which r²SCAN relaxed it. A reconstruction may have been missed, and no other thickness was tried.", "The values leave out spin–orbit coupling.", "The remaining notes are on the crystal's structure and ground state.", "Tm is calculated as trivalent, with its 4f electrons held in the core, so their moment and levels are left out. Its PAW file is pslibrary's, regenerated with an added f projector that was set by agreement with VASP.", "The ground state's values with spin–orbit coupling are our DFT code's without it, plus the changes that VASP finds in r²SCAN, since our DFT code can't add it with our PAW files that hold 4f electrons in the core."], "structure": {"cell": {"a": 7.11, "b": 8.924, "c": 6.347}, "sites": [["Tm", "4c", 0.0357, 0.25, 0.1208], ["Tm", "8d", 0.1754, 0.061, 0.6777], ["Ir", "4c", 0.3889, 0.25, 0.9664]], "relaxed_in": "r²SCAN", "starting_structure": "a calculated one from the Materials Project", "slab": {"atoms": 32, "thickness_A": 12.7, "surface_cell": {"a": 7.11, "b": 8.92, "gamma": 90.0}}}, "values": {"surface_energy_J_per_m2": 1.43, "work_function_eV": 3.41, "tensile_surface_stress_averaged_over_directions_N_per_m": -0.7, "outer_atoms_move_out_from_slab_middle_A": {"Ir": -0.69}}, "ground_state": {"method": "r²SCAN", "program": "our DFT code", "energy_above_hull_meV_per_atom": 0, "magnetic_order_without_4f_moments": "none"}, "notes_on_the_results": {"notes": ["Another cut of this face gives 1.35 J/m²."]}, "run_times": {"this_property": ["The learned potential PET-OMat, first guess at the structure, which DFT may not use (16 atoms): 8 s on 4 vCPUs (AMD EPYC).", "The learned potential PET-OMat, screening and relaxations of candidate slabs, 3 runs (at most 112 atoms): from 57 s (1 face) to 4.0 min (14 faces) on 16 vCPUs (AMD EPYC), summing to 6.1 min.", "Our DFT code, r²SCAN relaxation in a fixed cell, 4 runs (32 atoms, cell with vacuum): from 85 s (36 k-points, 5 steps) to 3.0 min (30 k-points, 5 steps) on 16 vCPUs (Intel Xeon), summing to 7.5 min.", "Our DFT code, r²SCAN single point, 7 runs: from 28 s (16 atoms, 630 k-points) to 2.4 min (32 atoms, 63 k-points, cell with vacuum) on 16 vCPUs, summing to 10 min.", "Together these used 6.4 vCPU-hours.", "These runs were for 4 cuts of its faces together."]}}